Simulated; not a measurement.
{"formula": "TeO3", "space_group": "Pna2_1", "property": "Bader charges", "method": {"name": "r²SCAN, with Bader's analysis of the density", "program": "our DFT code", "known_error": "In our tests on over 100 crystals, our DFT code's and VASP's mean charges of an element differed by 0.01 e in the median, and by about 0.3 e at most, in perchlorates, where our DFT code's match a calculation with all the electrons."}, "notes": ["Sites are numbered by element in the order of the structure's list, and are given only where an element's atoms differ by 0.05 e or more.", "A Bader charge is not an oxidation state: in a salt it's usually smaller, and in an alloy it also counts how the atoms share the space.", "Our own script averages the atoms' charges, and gives any maximum of the density on a bond between two like atoms of a non-metal or metalloid to those atoms.", "The values leave out spin–orbit coupling.", "The remaining notes are on the crystal's structure and ground state.", "The gap in r²SCAN is typically 20 to 30% too narrow, by our tests."], "values": {"mean_charges_e": {"Te": 3.49, "O": -1.16}, "charges_of_unlike_sites_e": {"O1": -1.17, "O2": -1.19, "O3": -1.2, "O4": -1.18, "O5": -1.11, "O6": -1.12}, "mean_basin_volumes_Å3": {"Te": 8.6, "O": 13.2}}, "structure": {"cell": {"a": 9.569, "b": 7.975, "c": 5.051}, "sites": [["Te", "4a", 0.0898, 0.12, 0], ["Te", "4a", 0.1257, 0.5285, 0.2889], ["O", "4a", -0.0014, 0.0701, 0.3284], ["O", "4a", 0.0287, 0.5754, 0.9636], ["O", "4a", 0.065, 0.7506, 0.391], ["O", "4a", 0.1799, 0.3132, 0.1577], ["O", "4a", 0.2064, 0.1415, 0.6767], ["O", "4a", 0.2447, 0.4949, 0.5996]], "relaxed_in": "r²SCAN", "starting_structure": "a calculated one from the Materials Project"}, "ground_state": {"method": "r²SCAN", "program": "our DFT code", "energy_above_hull_meV_per_atom": 61, "magnetic_order": "none"}, "notes_on_the_results": {"notes": ["The remaining notes are on the crystal's structure and ground state.", "The crystal lies 61 meV per atom above another structure of this formula, a measured one (COD 7035629) in space group R-3c."]}, "run_times": {"this_property": ["Our DFT code, r²SCAN single point with Bader charges (32 atoms, 108 k-points): 27 s on 16 vCPUs (AMD EPYC)."]}}